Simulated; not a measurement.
{"formula": "Rh3AuAl4", "space_group": "P4/mmm", "property": "relaxed structure and formation energy", "method": {"name": "r²SCAN", "program": "dft", "known_error": "On alloys and other crystals with few anions or none in our tests, it missed measured formation enthalpies by 0.05 eV per atom and volumes by 1.5% on average. Its competing phases and elements may have used any of our builds. Put on one zero, their energies agreed within 0.13 meV per atom in nine of ten, but about one magnetic run in fifty ended in another state."}, "notes": ["A learned potential took the relaxation's first steps, and DFT finished it. No distortion of lower symmetry was looked for, except any that an order of spins or orbitals brings, so the crystal may be unstable against one.", "The values with spin–orbit coupling rest on a further run, with no atom moved. All the others leave it out.", "The hull is built from a list of measured and predicted phases of these elements, in the same method. Most of those were relaxed by a learned potential and then loosely by DFT, which in a few left the potential's cell as it was.", "In our tests the cohesive energies of 22 transition metals missed by 0.4 eV per atom on average, and a compound carries its elements' errors in proportion.", "The states at the Fermi level are averaged over about 0.1 eV.", "A label such as Rh1 counts that element's sites, in the structure's order.", "The formation energy is relative to fcc Rh, fcc Au and fcc Al.", "Our list of phases has no other structure of this formula, so none was compared."], "structure": {"cell": {"a": 2.974, "c": 12.595}, "sites": [["Rh", "1a", 0, 0, 0], ["Rh", "2g", 0, 0, 0.24], ["Au", "1b", 0, 0, 0.5], ["Al", "2h", 0.5, 0.5, 0.1195], ["Al", "2h", 0.5, 0.5, 0.3573]], "relaxed_in": "r²SCAN", "before_relaxation": {"source": "a calculated one from the Alexandria database", "space_group": "P4/mmm", "cell": {"a": 2.996, "c": 12.737}, "sites": [["Rh", "1a", 0, 0, 0], ["Rh", "2g", 0, 0, 0.2396], ["Au", "1b", 0, 0, 0.5], ["Al", "2h", 0.5, 0.5, 0.1194], ["Al", "2h", 0.5, 0.5, 0.3568]]}}, "values": {"formation_energy_eV_per_atom": -0.935, "energy_above_hull_meV_per_atom": 42, "cohesive_energy_eV_per_atom": 5.2, "band_gap_eV": 0.0, "states_at_fermi_level_per_eV_per_atom": 0.24, "unenhanced_sommerfeld_coefficient_mJ_per_K2_per_mol_of_atoms": 0.56, "density_g_per_cm3": 9.15, "volume_Å3_per_atom": 13.92, "magnetic_order": "none", "formation_energy_with_spin_orbit_eV_per_atom": -0.938, "band_gap_with_spin_orbit_eV": 0.0, "states_at_fermi_level_with_spin_orbit_per_eV_per_atom": 0.24, "dimensions_of_bonding": 3, "is_polar": false, "nearest_neighbours_Å": {"Rh–Al": 2.57, "Au–Al": 2.77}, "neighbours": {"Rh1": "8 Al at 2.59 Å and 6 Rh (4 at 2.97 and 2 at 3.02 Å)", "Rh2": "8 Al (4 at 2.57 and 4 at 2.59 Å) and 5 Rh (4 at 2.97 and 1 at 3.02 Å)", "Au": "8 Al at 2.77 Å and 4 Au at 2.97 Å", "Al1": "8 Rh at 2.59 Å and 6 Al (4 at 2.97, 1 at 2.99 and 1 at 3.01 Å)", "Al2": "4 Rh at 2.57 Å, 4 Au at 2.77 Å and 5 Al (4 at 2.97 and 1 at 2.99 Å)"}, "shortest_distances_of_other_pairs_Å": {"Rh–Au": 3.28}, "lowest_mixture_of_other_formulas": [{"formula": "RhAl", "space_group": "Pm-3m", "share_of_atoms": 0.75, "formation_energy_eV_per_atom": -1.167, "structure_is_from": "the Materials Project"}, {"formula": "Au7Al4", "space_group": "P2_1/m", "share_of_atoms": 0.138, "formation_energy_eV_per_atom": -0.349, "structure_is_from": "our own calculations"}, {"formula": "AuAl2", "space_group": "Fm-3m", "share_of_atoms": 0.113, "formation_energy_eV_per_atom": -0.483, "structure_is_from": "the Materials Project"}], "energy_above_that_mixture_meV_per_atom": 42}, "notes_on_the_results": {"notes": ["No lower state came from starting with parallel or opposed spins.", "Its electrons could fill whole bands, but these overlap the next by at least 1.81 eV."]}, "run_times": {"relaxation_and_ground_state": ["The learned potential PET-MAD, first guess at the structure, which DFT may not use (8 atoms): 14 s on 4 vCPUs (Intel Xeon).", "r²SCAN single point, 11 runs: from 8 s (8 atoms, 288 k-points, light settings) to 20 s (16 atoms, 144 k-points, spin-polarised, light settings) on 4 vCPUs (AMD EPYC), summing to 2.5 min.", "r²SCAN single point (16 atoms, 144 k-points, spin-polarised, light settings): 11 s on 16 vCPUs (AMD EPYC).", "r²SCAN relaxation (8 atoms, 324 k-points, 7 steps): 17 s on 4 vCPUs (AMD EPYC).", "r²SCAN relaxation (8 atoms, 864 k-points, 4 steps): 9 s on 16 vCPUs (AMD EPYC).", "r²SCAN single point with band energies (8 atoms, 392 k-points, bands at 207 k-points): 22 s on 4 vCPUs (AMD EPYC).", "r²SCAN single point with density of states (8 atoms, 200 k-points, 1,600-point k-mesh for the density of states): 13 s on 4 vCPUs (AMD EPYC).", "r²SCAN+SOC single point with density of states (8 atoms, 200 k-points, 1,600-point k-mesh for the density of states): 14 s on 16 vCPUs (AMD EPYC).", "Together these used 23 vCPU-minutes."]}}